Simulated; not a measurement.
{"formula": "Ni2Sb3Te", "space_group": "Pm", "property": "optical response and colour of a metal", "method": {"name": "r²SCAN", "program": "dft", "known_error": "In our tests on 21 metals, its reflectance near 633 nm missed the measured one by 4 percentage points in the median, but by 19 to 28 in copper, TiN and AuAl₂, and in an earlier test by 38 in VN."}, "notes": ["The spectrum is that of independent particles, without local fields or spin–orbit coupling. The free electrons' damping isn't calculated, but taken as 0.1 eV. The transitions between bands are smeared by 0.1 eV, and their lifetimes, which would smooth peaks and dips, are left out.", "A reflectance is a flat surface's at normal incidence, and the colour is that of its mirror reflection in daylight. They and ε are means over polarisations. The film is free-standing and has that mean ε, and the sunlight is AM1.5G. The sphere is far smaller than the wavelength, and a value for a range is a mean over photon energy.", "The lowest plasmon is taken as the first energy at which ε₁ rises through zero with an ε₂ under 2, or under 5 if that zero is sharp. The strongest peak of energy loss can lie far higher. Over 8 eV ε₁ often grazes zero, so the plasmon can be many eV wide, and another zero could have counted. Its energy hasn't been tested against measurement."], "structure": {"cell": {"a": 5.267, "b": 3.908, "c": 6.283, "beta": 90.09}, "sites": [["Ni", "1a", 0, 0, 0], ["Ni", "1b", 0.5004, 0.5, 0.4998], ["Sb", "1a", 0.2212, 0, 0.6369], ["Sb", "1a", 0.7804, 0, 0.3649], ["Sb", "1b", 0.7269, 0.5, 0.8564], ["Te", "1b", 0.2822, 0.5, 0.1372]], "relaxed_in": "r²SCAN", "starting_structure": "a calculated one from the Open Quantum Materials Database"}, "values": {"unscreened_plasma_energy_of_free_electrons_eV": 4.33, "least_unscreened_plasma_energy_over_polarisations_eV": 3.99, "polarisation_of_plasmon_and_onset": "in the direction in which the crystal conducts best", "lowest_plasmon_eV": 17.28, "interband_onset_eV": null, "reflectance_percent": {"450 nm": 60, "550 nm": 59, "633 nm": 60, "650 nm": 60}, "permittivity_at_633_nm": {"ε1": 2.0, "ε2": 31}, "interband_ε2": {"0.5 eV": 40, "0.75 eV": 25, "1 eV": 23, "1.25 eV": 27, "1.5 eV": 31, "2 eV": 30, "3 eV": 18, "5 eV": 6.8}, "colour_CIELAB": {"L*": 82, "a*": 0, "b*": 0, "C*": 1}, "sunlight_absorbed_by_an_opaque_piece_percent": 41, "daylight_through_a_10_nm_film_percent": 15, "width_of_hyperbolic_range_eV": 0.0, "absorption_of_a_small_sphere_in_water_um2_per_um3": {"400 to 700 nm": 11, "700 to 1350 nm": 4.1}, "mean_interband_ε2_from_800_to_2500_nm": 28}, "ground_state": {"method": "r²SCAN", "program": "dft", "energy_above_hull_meV_per_atom": 13, "magnetic_order": "none"}, "notes_on_the_results": {"notes": ["The free electrons' plasma energy is 4.33 eV (4.6 along b, 4.4 at 37° from a and 4.0 at 37° from c). The plasmon is given for light polarised in the direction in which the crystal conducts best. That polarisation's ε₁ first rises through zero at 0.96 eV, but with an ε₂ of 18 that is too damped to count as a plasmon. The lowest zero that is sharp, or has little loss, is the plasmon at 17.28 eV.", "Up to 8 eV, the mean ε₂ of the transitions between bands has a local peak of 33 at 1.8 eV. For light polarised in the direction in which the crystal conducts best, the ε₂ of the transitions between bands is already over 1 at 0.3 eV, the lowest energy that is looked at, so no onset is given. A clear window, in which it stays under 1 just above the plasmon, is looked for only where the plasmon lies under 5 eV.", "At 633 nm, by axis, ε is −0.95 + 32i along b, 0.35 + 27i at 39° from a and 6.7 + 35i at 39° from c. Depending on the polarisation, the reflectance runs from 58 to 61%, a contrast of 4 points by the unrounded values.", "The absorption of a small sphere of it in water has no strong, clear peak between 0.5 and 5 eV, but rises to 74 μm² per μm³ by 5 eV. The sphere's plasmon needs ε₁ near −3.5 and a small ε₂.", "From 1.94 eV to 2.49 eV, ε₁ is negative for one polarisation and positive for another, and that is the widest of several such stretches. But to count as hyperbolic it has to be larger in size than ε₂ in both, and no such range is 0.05 eV wide. Within that stretch it comes nearest at 2.24 eV, where ε is −3.1 + 25i along b and 3.1 + 25i at 39° from a."]}, "run_times": {"this_property": ["r²SCAN single point with independent-particle optics (6 atoms, 448 k-points, 98 bands, k·p interpolation between the k-points): 1.8 min on 4 vCPUs (AMD EPYC)."]}}